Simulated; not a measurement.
{"formula": "YAlGeO5", "space_group": "C2/c", "property": "effective masses", "method": {"name": "r²SCAN without spin–orbit coupling or phonons, as the bare bands' conductivity masses, averaged over each edge's carriers at 300 K", "program": "The DFT code and BoltzTraP2 26.3.1", "known_error": "We have no test on bands as narrow as its holes', whose masses depend strongly on the functional, and whose real carriers often hop as small polarons, while in our tests the electrons' masses of 12 semiconductors were 8% off HSE06's."}, "notes": ["A carrier's mass is the harmonic mean over directions.", "The distance to the next band is the least at one k-point, among the states within 0.1 eV of the edge.", "Coordinates of k are in the reciprocal axes of the conventional cell.", "The remaining notes are on the crystal's structure and ground state.", "The gap in r²SCAN is typically 20 to 30% too narrow, by our tests."], "caution": "The crystal's structure or ground state is in some doubt; see the notes after the results.", "values": {"electron_mass_mₑ": 0.46, "electron_masses_by_direction_mₑ": {"at 9° from c": 0.41, "at 9° from the normal to the bc plane": 0.47, "along b": 0.51}, "electron_density_of_states_mass_mₑ": 0.45, "effective_density_of_conduction_states_at_300_K_per_cm3": 7.6e+18, "conduction_bottom_at": "Γ", "distance_to_the_next_conduction_band_eV": 1.16, "hole_mass_mₑ": 3.1, "hole_masses_by_direction_mₑ": {"at 9° from [101]": 1.5, "at 12° from [10−1]": 5.8, "along b": 6.7}, "hole_density_of_states_mass_mₑ": 5.4, "effective_density_of_valence_states_at_300_K_per_cm3": 3.1e+20, "valence_top_at": "near k = (0.26, 0, −0.21)", "distance_to_the_next_valence_band_eV": 0.02}, "structure": {"cell": {"a": 6.518, "b": 8.69, "c": 6.836, "beta": 112.33}, "sites": [["Y", "4e", 0, 0.3208, 0.25], ["Al", "4a", 0, 0, 0], ["Ge", "4e", 0, 0.6771, 0.25], ["O", "4e", 0, 0.0718, 0.25], ["O", "8f", 0.1092, 0.2078, 0.6033], ["O", "8f", 0.1871, 0.4472, 0.9318]], "relaxed_in": "r²SCAN", "starting_structure": "a calculated one from the Alexandria database"}, "ground_state": {"method": "r²SCAN", "program": "dft", "energy_above_hull_meV_per_atom": 65, "magnetic_order": "none"}, "notes_on_the_results": {"notes": ["The remaining notes are on the crystal's structure and ground state.", "The crystal lies 65 meV per atom above another structure of this formula, one from the Materials Project in space group Pbam."]}, "run_times": {"this_property": ["r²SCAN single point with band energies, 5 runs (16 atoms, 48 k-points): from 7 s (bands at 88 k-points) to 17 s (bands at 320 k-points) on 16 vCPUs (AMD EPYC), summing to 59 s.", "r²SCAN single point with band energies (16 atoms, 48 k-points, bands at 1 k-point): 7 s on 4 vCPUs (AMD EPYC).", "BoltzTraP2, band interpolation and Boltzmann transport (16 atoms, 3 bands, 594 irreducible k-points): 5 s on 4 vCPUs (AMD EPYC).", "Together these used 17 vCPU-minutes."]}}